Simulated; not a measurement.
{"formula": "NaCeSn", "space_group": "P6_3/mmc", "property": "band gap", "method": {"name": "HSE06, without phonons or spin–orbit coupling", "program": "dft", "known_error": "In our tests HSE06 closed several narrow gaps, of up to 0.3 eV, and an optical one of 0.75 eV. A zero can also be false where the real crystal has a lower symmetry."}, "notes": ["The remaining notes are on the crystal's structure and ground state.", "r²SCAN leaves the 4f electron of trivalent Ce at the Fermi level, which can make an insulator a metal. A partly filled 4f shell has several states in r²SCAN, and a calculation can end in one that is up to 0.1 eV per atom above the lowest.", "r²SCAN can give a metal moments that are too large, or that the real one lacks, and can choose the wrong order."], "caution": "The crystal's structure or ground state is in some doubt; see the notes after the results.", "structure": {"cell": {"a": 5.564, "c": 6.643}, "sites": [["Na", "2a", 0, 0, 0], ["Ce", "2c", "1/3", "2/3", 0.25], ["Sn", "2d", "1/3", "2/3", 0.75]], "relaxed_in": "r²SCAN", "starting_structure": "a calculated one from the Open Quantum Materials Database"}, "values": {"band_gap_eV": 0.0}, "ground_state": {"method": "r²SCAN", "program": "dft", "energy_above_hull_meV_per_atom": 0, "band_gap_eV": 0.0, "band_gap_with_spin_orbit_eV": 0.0, "magnetic_order": "antiferromagnetic", "kind_of_order_is_decided_in_this_method": false}, "notes_on_the_results": {"notes": ["The remaining notes are on the crystal's structure and ground state.", "The magnetic order is undecided, since the lowest states are too close to rank with confidence."]}, "run_times": {"this_property": ["HSE06 single point with band energies (12 atoms, 45 k-points, bands at 8 k-points, spin-polarised): 96 min on 16 vCPUs (Intel Xeon).", "HSE06 single point with band energies (12 atoms, 45 k-points, bands at 8 k-points, spin-polarised): 8.0 min on 32 vCPUs (Intel Xeon).", "PBEsol+U single point, 3 runs (12 atoms, 12 k-points, spin-polarised): 13 to 85 s each on 4 vCPUs (Intel Xeon), summing to 2.5 min.", "PBEsol+U search for the lowest filling of the orbitals (12 atoms, 12 k-points, spin-polarised, light settings): 39 s on 4 vCPUs (Intel Xeon).", "Together these used 30 vCPU-hours."]}}